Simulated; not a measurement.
{"formula": "Ca6HfO8", "space_group": "Fm-3m", "property": "band gap under pressure", "method": {"name": "r²SCAN, from cells of slightly less and more volume with the shape and atoms relaxed, at 0 K", "program": "dft", "known_error": "In our tests of r²SCAN on nine mostly stiff crystals without moments, the gap's dE/d ln V was on average 1.0 eV from the measured one and its dE/dP 7 meV per GPa, though a soft crystal's error per GPa can be many times that."}, "notes": ["The slopes leave out spin–orbit coupling, which can change them.", "The remaining notes are on the crystal's structure and ground state.", "The gap in r²SCAN is typically 20 to 30% too narrow, by our tests."], "caution": "Some of these results are doubtful; see the notes after them.", "values": {"gap_slope_with_pressure_meV_per_GPa": 1.3, "gap_slope_with_log_volume_eV": -0.14, "least_direct_gap_slope_with_log_volume_eV": -0.14, "hydrostatic_bulk_modulus_GPa": 109}, "structure": {"cell": {"a": 9.529}, "sites": [["Ca", "24d", 0, 0.25, 0.25], ["Hf", "4a", 0, 0, 0], ["O", "8c", 0.25, 0.25, 0.25], ["O", "24e", 0.2202, 0, 0]], "relaxed_in": "r²SCAN", "starting_structure": "a calculated one from the Materials Project"}, "ground_state": {"method": "r²SCAN", "program": "dft", "energy_above_hull_meV_per_atom": 12, "band_gap_eV": 4.7, "band_gap_with_spin_orbit_eV": 4.66, "magnetic_order": "none"}, "notes_on_the_results": {"notes": ["With 2% less and more volume (steps of 0.02 in ln V), and the shape and atoms relaxed, the pressure changes by +2.28 and −2.09 GPa, which is a bulk modulus of 109 GPa.", "The r²SCAN gap changes by +1 meV when squeezed and by −4 meV when stretched, so dE/d ln V is −0.14 eV and dE/dP is 1.3 meV per GPa. The two sides differ, so that slope is rough.", "The gap stays direct, so the least direct gap has nearly the same slope.", "A slope of under 1 eV in the volume is within the method's error, so even its sign is unsure."]}, "run_times": {"this_property": ["r²SCAN relaxation in a fixed cell, 3 runs (15 atoms, 6×6×6 k-mesh): from 7 s (1 step) to 8 s (3 steps) on 16 vCPUs (AMD EPYC), summing to 22 s.", "r²SCAN single point with band energies, 3 runs (15 atoms, 4×4×4 k-mesh, bands at 22 k-points): 12 to 14 s each on 4 vCPUs (AMD EPYC), summing to 38 s.", "Together these used 8.4 vCPU-minutes."]}}